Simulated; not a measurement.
{"formula": "Y4Si2O7S3", "space_group": "I4_1/amd", "property": "point defect", "of": {"defect": "F on O's site", "site": ["O", "16h", 0, 0.0178, 0.1738]}, "method": {"name": "HSE06 supercell at one k-point, with the atoms held where r²SCAN left them after a search in PBEsol, and corrected for its size", "program": "VASP 6.6.1, with our DFT code for the band gap and the permittivities, and pydefect 0.10.1 for the correction"}, "notes": ["The remaining notes are on the crystal's structure and ground state.", "The gap in r²SCAN is typically 20 to 30% too narrow, by our tests."], "caution": "Some of these results are doubtful; see the notes after them.", "structure": {"origin_choice": 2, "cell": {"a": 11.674, "c": 13.638}, "sites": [["Y", "16g", 0.1718, 0.4218, 0.875], ["Y", "16h", 0, 0.0136, 0.3409], ["Si", "16h", 0, 0.1249, 0.0961], ["O", "8e", 0, 0.25, 0.1482], ["O", "16h", 0, 0.0178, 0.1738], ["O", "32i", 0.1224, 0.1089, 0.0415], ["S", "4a", 0, 0.75, 0.125], ["S", "4b", 0, 0.25, 0.375], ["S", "16f", 0.3535, 0, 0]], "relaxed_in": "r²SCAN", "starting_structure": "a measured one from the Crystallography Open Database"}, "values": {"host_band_gap_eV": 3.53, "stable_charges": [1, -1], "transition_levels": [{"charges": "+1/-1", "above_valence_band_eV": 3.37, "below_conduction_band_eV": 0.17}]}, "ground_state": {"method": "r²SCAN", "program": "our DFT code", "energy_above_hull_meV_per_atom": 0, "magnetic_order": "none"}, "notes_on_the_results": {"notes": ["Charges from +1 to −1 were calculated, in a supercell of 64 atoms whose images lie 10.7 Å apart. There, at one mean-value k-point, away from Γ, VASP relaxed 13 defect structures with PBEsol, and then, with r²SCAN, the best at each charge that the defect held. A relaxation stops, often at its first step in the second functional, once it is predicted to gain under 4 meV more in the first or 8 meV in the second, and that gain is counted. One that runs out of steps may have up to 50 meV left. The size correction (after Kumagai and Oba) uses a static permittivity of 16.4 to 19.5 by axis. Of three sites it is on the one that is lowest at a charge of +1, by 0.58 and 1.61 eV in PBEsol. Its other charges were started only there, and on another site its levels may differ.", "VASP then ran HSE06 on three of the defect's structures and on the perfect cell, with the atoms held. Those are the states that were stable in r²SCAN or might become so, and the hybrid hasn't tested any other charge. The valence-band top is the perfect cell's highest level, moved by r²SCAN's step from its k-point to the true top, and the gap of 3.5 eV is HSE06's by our DFT code.", "As the Fermi level rises through the gap, the defect's charge goes from +1 to −1. (+1/−1) lies 3.37 eV above the valence-band top and 0.17 eV below the conduction-band bottom. It takes more than one electron at once (negative U), and there the charge 0 lies 0.10 eV higher by a hydrogen-like estimate.", "Counting from the valence-band top, the study from r²SCAN's energies, in the same gap, has (+1/−1) at 3.29 eV.", "At a charge of +1, it has 3 Y at 2.23 to 2.34 Å, 3 O at 2.63 to 2.72 Å and 1 Si at 2.68 Å, where O had 1 Si at 1.64 Å, 3 Y at 2.28 to 2.39 Å and 3 O at 2.54 to 2.86 Å, and one Si atom has moved 0.9 Å away from the defect's site. At a charge of −1, it has 2 Y at 2.10 to 2.29 Å and 1 S at 2.52 Å, where O had 1 Si at 1.64 Å and 3 Y at 2.28 to 2.39 Å (of which 2 Y are now 3.37 to 4.72 Å away and 1 Si is now 2.72 Å away), and lies 2.4 Å off the site, and one S atom has moved 0.7 Å away from the defect's site.", "At a charge of −1 it has moved so far that it is really an interstitial beside a vacancy. Only the nearest neighbours are listed, so longer bonds may be left out.", "HSE06 often makes so wide a gap too narrow, by a few tenths of an eV or, in the widest, by over 2 eV, so levels may lie further from one edge or both than is given, and one just inside the true gap may be missed."], "on_the_method": {"known_error": "Twenty donors' levels were 0.13 eV from measured ones on average, but the eight deeper than 0.1 eV were 0.3 off and the worst 1.2."}}, "run_times": {"this_property": ["Our DFT code, r²SCAN single point (64 atoms, 16 k-points): 24 s on 4 vCPUs (Intel Xeon 6975P-C).", "Our DFT code, HSE06 single point with band energies (64 atoms, 16 k-points, bands at 1 k-point): 4.5 min on 32 vCPUs (AMD EPYC).", "Our DFT code, r²SCAN single point with band energies (64 atoms, 3×3×3 k-mesh, bands at 4 k-points): 14 s on 16 vCPUs (AMD EPYC).", "Our DFT code, r²SCAN DFPT Γ-point phonons, permittivity and Born charges with their ground state (64 atoms, 16 k-points, further k-points of its own for the field's response): 3.7 min on 16 vCPUs (AMD EPYC).", "pydefect, finite-size charge corrections, 14 runs: 2 to 3 s each on 4 vCPUs (AMD EPYC), summing to 32 s.", "Its runs, timed or not, include those on the perfect crystal, and the semilocal search for the defect's structures."]}}